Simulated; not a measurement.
{"formula": "Zr2IrCu", "space_group": "Fm-3m", "property": "Bader charges", "method": {"name": "r²SCAN, with Bader's analysis of the density", "program": "our DFT code", "known_error": "In our tests on over 100 crystals, our DFT code's and VASP's mean charges of an element differed by 0.01 e in the median, and by about 0.3 e at most, in perchlorates, where our DFT code's match a calculation with all the electrons."}, "notes": ["A Bader charge is not an oxidation state: in a salt it's usually smaller, and in an alloy it also counts how the atoms share the space.", "Our own script averages the atoms' charges, and gives any maximum of the density on a bond between two like atoms of a non-metal or metalloid to those atoms.", "Electrons between the atoms, as in an electride, count as an atom's unless the density has a maximum there.", "The values leave out spin–orbit coupling."], "caution": "The crystal's structure or ground state is in some doubt; see the notes after the results.", "values": {"mean_charges_e": {"Zr": 1.57, "Ir": -2.37, "Cu": -0.77}, "mean_basin_volumes_Å3": {"Zr": 13.8, "Ir": 26.6, "Cu": 16.4}}, "structure": {"cell": {"a": 6.557}, "sites": [["Zr", "8c", 0.25, 0.25, 0.25], ["Ir", "4a", 0, 0, 0], ["Cu", "4b", 0.5, 0.5, 0.5]], "relaxed_in": "r²SCAN", "starting_structure": "a calculated one from the Alexandria database"}, "ground_state": {"method": "r²SCAN", "program": "our DFT code", "energy_above_hull_meV_per_atom": 90, "magnetic_order": "none"}, "notes_on_the_results": {"notes": ["The remaining notes are on the crystal's structure and ground state.", "The crystal lies 90 meV per atom above another structure of this formula, one from Alexandria in space group P2_1/m."]}, "run_times": {"this_property": ["Our DFT code, r²SCAN single point with Bader charges (4 atoms, 14×14×14 k-mesh): 11 s on 4 vCPUs (Intel Xeon)."]}}